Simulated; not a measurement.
{"formula": "SrCa2GeN", "space_group": "P4/mmm", "property": "magnetic moments under pressure", "method": {"name": "r²SCAN, from cells of slightly less and more volume with the shape and atoms relaxed, at 0 K", "program": "dft", "known_error": "In our tests of r²SCAN on three strongly magnetic metals, the net moment's fall with pressure was within 12% of the measured one in two of them, but three times too small in YFe₂, and in 29 crystals whose d ln m/d ln V was 1 or more, another meta-GGA found no magnetic order in half, and typically differed by a factor of two in the rest."}, "caution": "The crystal's structure or ground state is in some doubt; see the notes after the results.", "values": {"log_moment_slope_with_log_volume": 1.56, "hydrostatic_bulk_modulus_GPa": 54.8}, "structure": {"cell": {"a": 4.799, "c": 5.174}, "sites": [["Sr", "1a", 0, 0, 0], ["Ca", "2e", 0, 0.5, 0.5], ["Ge", "1c", 0.5, 0.5, 0], ["N", "1b", 0, 0, 0.5]], "relaxed_in": "r²SCAN", "starting_structure": "a calculated one from the Alexandria database"}, "ground_state": {"method": "r²SCAN", "program": "dft", "energy_above_hull_meV_per_atom": 56, "magnetic_order": "antiferromagnetic", "kind_of_order_is_decided_in_this_method": false}, "notes_on_the_results": {"notes": ["With 2% less and more volume (steps of 0.02 in ln V), and the shape and atoms relaxed, in the same magnetic order, the pressure changes by +1.14 and −1.05 GPa, which is a bulk modulus of 54.8 GPa. Each 1% of volume changes a by 0.31% and c by 0.38%.", "The integral of the spin density's size, which is 0.06 μB per atom, changes by −3.12% when squeezed and by +3.10% when stretched, so d ln m/d ln V is 1.56.", "The remaining notes are on the crystal's structure and ground state.", "The magnetic order is undecided, since the lowest states are too close to rank with confidence. DFT often gives a metal weak moments that the real one lacks, so this one's may not be real."]}, "run_times": {"this_property": ["r²SCAN relaxation in a fixed cell, 5 runs (10 atoms, 384 k-points, spin-polarised, 1 step): 6 to 17 s each on 16 vCPUs, summing to 59 s."]}}